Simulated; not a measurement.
{"conductor": "RuAl (CsCl type)", "grain_boundary": "asymmetric 52.2° boundary (3 -4 0)/(2 -11 10) (Σ75)", "guest": "Al in place of Ru", "series": ["Al in place of Ru at the asymmetric 52.2° boundary (3 -4 0)/(2 -11 10) (Σ75) of RuAl (CsCl type)", "3.0 guests per nm² at the asymmetric 52.2° boundary (3 -4 0)/(2 -11 10) (Σ75) of RuAl (CsCl type)"], "method_of_the_energies": "Plane-wave PAW DFT in our DFT code, at 0 K, without vibrations or spin–orbit coupling. The periodic cell has 310 atoms, and two boundaries about 16 Å apart, which an inversion makes alike. r²SCAN relaxed its atoms (to 0.015 eV/Å, on a coarser mesh, and without the program's test for saddles) and its third vector. The energies are single points on a mesh of 16 k-points in the whole zone, in a single layer along the normal, with a Gaussian smearing of 0.15 eV extrapolated to none, and with the search for lower electronic states on. Those in PBEsol and RPBE are on r²SCAN's structures, scaled evenly to each method's own bulk volume. The plane waves fade out smoothly around 450 eV in r²SCAN, 450 eV in PBEsol and 450 eV in RPBE. The segregation energy is the mean cost of moving a guest to the boundary from the perfect crystal, so a negative one favours the boundary. In the perfect crystal the guest is the same antisite, which needn't be the way in which the crystal takes up that excess. That cell is fixed, and has 144 sites and 70 k-points. Any of the host's formula units that are gained or lost count at the bulk's energy. The clean boundary has the same cutoffs and k-points.", "method_of_the_resistance": "Landauer transmission at zero bias between two semi-infinite perfect crystals, from plane-wave PAW DFT in our DFT code, in r²SCAN, PBEsol and LAK (the meta-GGA of Lebeda, Aschebrock and Kümmel), all on one structure. The junction's potential comes from a slab of 458 atoms, with about 15 Å or more of each crystal, k-points that span 38 Å or more, a Gaussian smearing of 0.1 eV and no search for lower electronic states. Each crystal's potential comes from a bulk run of its own. The plane waves fade out smoothly around 450 eV in r²SCAN, 360 eV in PBEsol and 570 eV in LAK. The conductance per area, G, is averaged over the electrons' energies at 300 K, with the atoms at rest, and is summed over 50 inequivalent k-points in r²SCAN, on a fixed mesh of 12×8. With G₁ and G₂ the perfect crystals' ballistic conductances, the specific resistance is 1/G − (1/G₁ + 1/G₂)/2, a formula that takes the arriving electrons' directions to be randomised. 1 fΩ m² is 10⁻¹⁵ Ω m². The junction is one boundary of the periodic cell, cut midway to the next on each side, and not relaxed again. The program's second, refined self-consistent run was left out.", "structure_found_by": "The clean boundary is the lowest that r²SCAN relaxed after a search on learned potentials. Each of its repeats was given 4 guests. 4 independent searches, and one more from their best, made 12,617 trials on the learned NEP89 and PET-MAD-XS, many with annealing, that varied the guests' places and the host's atoms. The learned PET-MAD ranked the best, and another learned potential annealed the lowest again. r²SCAN relaxed 10 candidates, and this is the lowest that ended soundly, as the relaxation's mesh ranked them. No larger repeat was tried, and the search kept the boundary to a layer about 10 Å thick. The host could rebuild, so the added resistance includes any change of the host's own form, and the segregation energy any gain that the clean boundary's search had missed. A guest here is one more Al atom and one Ru atom fewer, on no fixed site.", "tests": "For three lone O and C atoms at such boundaries in Ru and Cu, finer meshes at the boundary changed the segregation energy by at most 0.025 eV (2.5%). A finer sum over k-points, with 15 Å of each crystal in place of 11, changed the added resistance by at most 3% of itself. Thicker grains weren't tested with a guest. Without one, grains about 1.7 times as thick changed the resistance by 7% in MoSi2, by 4% in Cu and by under 2% in seven other conductors. On 15 ordered grain boundaries in 11 conductors, 25 Å of each crystal in the slab changed the resistance by at most 0.5%. As a second code, SIESTA with TBtrans repeated 21 of our smaller general boundaries and faults in PBEsol, on the same structures and by the same formula. Of those, 9 had guests, and all were drawn at random. Our DFT code's whole resistance differed from SIESTA's by a median 0.9%, and by at most 19%.", "lab_check": "We found no usable measurement of what a known amount of an impurity adds to a boundary's resistance. On elemental metals' clean boundaries this method missed its lab check, as in earlier studies, since real polycrystals resisted up to several times as much. These energies haven't been compared with measurements.", "geometry": {"chosen": "At random, from the boundaries with unlike planes on the two sides that fit a small periodic cell, are turned by over 15° and lie over 10° from a symmetric one, leaving out those near Σ3 to Σ11. It stands for a general boundary, but isn't a draw from a real film's.", "lower grain": {"plane": "(3 -4 0)", "along_x": "[0 0 -1]"}, "upper grain": {"plane": "(2 -11 10)", "along_x": "[-1 -2 -2]"}, "disorientation_deg": 52.2, "that_smallest_equivalent_rotation's_axis_from_the_boundary's_normal_deg": 90, "sigma": 75, "largest_strain_of_either_grain_in_the_plane_percent": 0.0, "r²SCAN_lattice_constants_A": [2.983, 2.983, 2.983]}, "doubts": ["The added resistance includes any change of the host's own form, which wasn't told apart from the guests' effect."], "guests_per_nm2": 3.0, "Al_atoms_beyond_the_formula's_per_nm2": 6.0, "segregation_energy_eV": {"r²SCAN": -1.06, "PBEsol": -1.11, "RPBE": -1.05}, "resistance": {"r²SCAN": {"specific_resistance_fOhm_m2": 2.06, "conductance_per_fOhm_m2": 0.358, "perfect_crystal's_ballistic_conductance_per_fOhm_m2": {"lower grain": 1.36, "upper grain": 1.36}, "percent_of_channels_reflected": {"lower grain": 73.6, "upper grain": 73.7}, "percent_that_must_reflect_for_want_of_a_channel_at_the_same_wavevector_of_this_cell": {"lower grain": 4.0, "upper grain": 4.0}, "change_in_the_resistance_on_every_other_k_point_percent": -0.4}, "PBEsol": {"specific_resistance_fOhm_m2": 1.97, "conductance_per_fOhm_m2": 0.3706, "perfect_crystal's_ballistic_conductance_per_fOhm_m2": {"lower grain": 1.36, "upper grain": 1.37}, "percent_of_channels_reflected": {"lower grain": 72.8, "upper grain": 72.9}, "percent_that_must_reflect_for_want_of_a_channel_at_the_same_wavevector_of_this_cell": {"lower grain": 4.0, "upper grain": 4.0}, "change_in_the_resistance_on_every_other_k_point_percent": -0.2}, "LAK": {"specific_resistance_fOhm_m2": 2.18, "conductance_per_fOhm_m2": 0.3427, "perfect_crystal's_ballistic_conductance_per_fOhm_m2": {"lower grain": 1.35, "upper grain": 1.36}, "percent_of_channels_reflected": {"lower grain": 74.7, "upper grain": 74.8}, "percent_that_must_reflect_for_want_of_a_channel_at_the_same_wavevector_of_this_cell": {"lower grain": 4.0, "upper grain": 4.0}, "change_in_the_resistance_on_every_other_k_point_percent": 0.3}}, "its_range_across_methods_as_percent_of_their_mean": 10.4, "resistivity_that_one_such_boundary_across_a_line_every_10_nm_would_add_uOhm_cm": {"r²SCAN": 20.6, "PBEsol": 19.7, "LAK": 21.8}, "the_clean_boundary": {"r²SCAN_energy_J_m2": 1.7, "specific_resistance_fOhm_m2": {"r²SCAN": 1.34, "PBEsol": 1.28, "LAK": 1.41}}, "added_resistance": {"fOhm_m2": {"r²SCAN": 0.72, "PBEsol": 0.69, "LAK": 0.77}, "as_percent_of_the_clean": {"r²SCAN": 53.5, "PBEsol": 53.7, "LAK": 54.3}, "agreement": "Every method has the resistance rise.", "fOhm_m2_on_every_other_k_point": {"r²SCAN": 0.72, "PBEsol": 0.69, "LAK": 0.77}}, "the_boundary": {"about": "In r²SCAN, against the perfect crystal with as many atoms, so that the excess volume and the changes in pairs include the change of composition. An atom is disturbed if its dozen or so nearest neighbours lie, as a root mean square, over 0.26 Å from their places on either side, where one of the wrong element counts as missing. A guest's neighbours reach to 1.25 times its shortest bond to another element, allowing for the atoms' sizes.", "the_guest_in_the_bulk": {"sort": "in an atom's place", "neighbours_A": [["Al", 2.72], ["Al", 2.72], ["Al", 2.72], ["Al", 2.72], ["Al", 2.73], ["Al", 2.73], ["Al", 2.73], ["Al", 2.73], ["Ru", 2.87], ["Ru", 2.87], ["Ru", 2.87], ["Ru", 2.87], ["Ru", 2.87], ["Ru", 2.88]], "Voronoi_volume_A3": 14.4}, "with_the_guests": {"repeat's_area_A2": 133.5, "excess_volume_A3_per_A2": 0.37, "disturbed_atoms_per_nm2": 45.0, "thickness_of_their_layer_A": 6.9, "change_in_pairs_within_2.78_A_per_nm2": {"Al–Al": 15.7, "Al–Ru": -36.0, "Ru–Ru": 3.0}, "shortest_distances_A": {"Al–Al": {"here": 2.5, "in_the_bulk": 2.98}, "Al–Ru": {"here": 2.36, "in_the_bulk": 2.58}, "Ru–Ru": {"here": 2.45, "in_the_bulk": 2.98}}, "roomiest_hole's_distance_to_its_atoms_A": {"here": 2.17, "in_the_bulk": 1.67}}, "clean": {"repeat's_area_A2": 133.5, "excess_volume_A3_per_A2": 0.36, "disturbed_atoms_per_nm2": 35.2, "thickness_of_their_layer_A": 5.2, "change_in_pairs_within_2.78_A_per_nm2": {"Al–Al": 6.7, "Al–Ru": -33.0, "Ru–Ru": 10.5}, "shortest_distances_A": {"Al–Al": {"here": 2.46, "in_the_bulk": 2.98}, "Al–Ru": {"here": 2.38, "in_the_bulk": 2.58}, "Ru–Ru": {"here": 2.37, "in_the_bulk": 2.98}}, "roomiest_hole's_distance_to_its_atoms_A": {"here": 2.21, "in_the_bulk": 1.67}}}, "structure": {"repeat_in_the_plane_A": [[8.9491, 0.0, 0.0], [-2.983, 14.9152, 0.0]], "lower_crystal": {"fills_the_heights_below_A": -0.149, "vectors_A": [[-2.983, 0.0, 0.0], [0.0, -14.9152, 0.0], [0.0, -4.1763, 0.5966]], "atoms_A": [["Ru", 1.492, 7.458, 0.0], ["Al", 0.0, 9.546, -0.298]]}, "atoms_between_A": [["Ru", 4.474, 7.456, -0.001], ["Ru", -1.492, 7.458, 0.0], ["Ru", 1.492, 7.459, 0.001], ["Al", 2.979, 5.36, 0.255], ["Al", 5.981, 5.365, 0.271], ["Al", -0.006, 5.369, 0.28], ["Ru", 4.48, 3.286, 0.601], ["Ru", 1.49, 3.284, 0.607], ["Ru", 7.465, 3.291, 0.609], ["Al", 5.993, 1.198, 0.903], ["Al", 2.981, 1.195, 0.918], ["Al", -0.009, 1.202, 0.927], ["Ru", 4.49, 14.009, 1.155], ["Ru", 1.498, 14.018, 1.164], ["Ru", -1.505, 14.007, 1.177], ["Al", 5.967, 11.925, 1.496], ["Al", 2.982, 11.93, 1.497], ["Al", -0.011, 11.93, 1.499], ["Ru", 4.478, 9.854, 1.821], ["Ru", 1.48, 9.856, 1.823], ["Ru", -1.506, 9.85, 1.842], ["Al", 2.977, 7.761, 2.066], ["Al", -0.009, 7.753, 2.071], ["Al", 5.954, 7.748, 2.073], ["Ru", 4.452, 5.651, 2.343], ["Ru", 1.501, 5.661, 2.363], ["Ru", 7.456, 5.662, 2.383], ["Al", 2.977, 3.571, 2.707], ["Al", 5.985, 3.581, 2.714], ["Al", 0.008, 3.584, 2.728], ["Ru", 4.508, 1.493, 2.969], ["Ru", 1.486, 1.489, 2.998], ["Ru", 7.474, 1.494, 3.022], ["Al", 3.049, 14.298, 3.199], ["Al", -0.021, 14.299, 3.199], ["Al", 5.965, 14.302, 3.252], ["Ru", 4.479, 12.222, 3.599], ["Ru", 1.492, 12.235, 3.598], ["Ru", -1.508, 12.208, 3.619], ["Al", 2.978, 10.189, 3.945], ["Al", -0.022, 10.168, 3.958], ["Al", 5.943, 10.168, 3.983], ["Ru", 1.48, 8.075, 4.128], ["Ru", 4.44, 8.085, 4.141], ["Ru", -1.515, 8.067, 4.157], ["Al", 5.874, 5.972, 4.376], ["Al", 0.057, 5.962, 4.412], ["Al", 2.972, 5.967, 4.45], ["Ru", 4.478, 3.882, 4.794], ["Ru", 1.507, 3.881, 4.846], ["Ru", 7.479, 3.887, 4.847], ["Al", 3.033, 1.805, 4.994], ["Al", 6.009, 1.829, 5.115], ["Al", 0.012, 1.825, 5.128], ["Ru", 1.536, 14.594, 5.196], ["Ru", -1.456, 14.596, 5.323], ["Ru", 4.512, 14.587, 5.364], ["Al", -0.018, 12.511, 5.639], ["Al", 2.986, 12.524, 5.69], ["Al", 5.941, 12.514, 5.695], ["Ru", 1.446, 10.502, 6.094], ["Al", -0.033, 8.327, 6.103], ["Al", 5.924, 8.368, 6.119], ["Ru", 4.424, 10.523, 6.139], ["Al", 2.933, 8.455, 6.145], ["Ru", 7.372, 6.187, 6.369], ["Ru", -1.536, 10.466, 6.417], ["Ru", 1.479, 6.32, 6.574], ["Ru", 4.426, 6.342, 6.583], ["Al", 5.907, 4.136, 6.868], ["Al", 3.051, 4.247, 6.89], ["Al", 0.069, 4.117, 6.96], ["Al", 0.131, 14.874, 7.113], ["Al", 5.971, 0.007, 7.175], ["Ru", 1.695, 2.095, 7.212], ["Al", 0.122, 0.072, 7.235], ["Ru", 4.449, 2.083, 7.247], ["Ru", 7.498, 2.1, 7.378], ["Al", 2.811, 10.455, 8.266], ["Al", 0.043, 11.233, 8.277], ["Al", -0.234, 6.483, 8.281], ["Ru", 3.842, 12.76, 8.288], ["Ru", 0.934, 8.781, 8.371], ["Al", 5.938, 6.729, 8.38], ["Ru", 4.981, 9.133, 8.388], ["Al", 3.043, 7.259, 8.412], ["Al", -1.521, 8.988, 8.528], ["Al", 6.089, 11.512, 8.587], ["Ru", -1.178, 13.595, 8.788], ["Al", 1.443, 13.352, 9.026], ["Ru", 0.713, 1.622, 9.408], ["Ru", 5.666, 0.616, 9.439], ["Al", 3.136, 0.933, 9.469], ["Al", 5.092, 14.561, 9.485], ["Al", 4.775, 3.111, 9.509], ["Ru", -0.192, 4.417, 9.718], ["Al", 2.178, 3.727, 9.797], ["Al", 7.355, 2.367, 9.846], ["Ru", 3.988, 5.562, 9.922], ["Al", 6.423, 5.107, 10.302], ["Ru", -1.192, 7.249, 10.334], ["Al", 1.326, 6.529, 10.376], ["Ru", 2.838, 8.57, 10.454], ["Ru", 1.774, 11.335, 10.509], ["Al", 5.249, 7.892, 10.632], ["Ru", 6.715, 10.007, 10.669], ["Al", 4.269, 10.66, 10.705], ["Al", 0.279, 9.289, 10.743], ["Al", -0.73, 12.109, 10.964], ["Ru", 5.729, 12.723, 10.965], ["Al", 3.243, 13.48, 11.143], ["Ru", 0.761, 14.156, 11.254], ["Al", -1.723, 14.824, 11.313], ["Ru", 7.735, 0.66, 11.636], ["Ru", 2.769, 2.048, 11.64], ["Al", 5.228, 1.308, 11.779], ["Al", 0.312, 2.752, 11.803], ["Ru", 6.738, 3.402, 11.981], ["Ru", 1.802, 4.81, 12.067], ["Al", 4.248, 4.142, 12.103], ["Al", -0.655, 5.509, 12.216], ["Al", 3.298, 6.88, 12.365], ["Ru", 5.773, 6.2, 12.384], ["Ru", 0.811, 7.617, 12.56], ["Al", 7.246, 8.326, 12.635], ["Al", 2.263, 9.723, 12.724], ["Ru", 4.73, 9.015, 12.748], ["Ru", -0.229, 10.425, 12.854], ["Al", 6.233, 11.109, 12.972], ["Ru", 3.74, 11.781, 12.996], ["Al", 1.273, 12.453, 13.084], ["Ru", -1.225, 13.187, 13.251], ["Al", 5.253, 13.818, 13.373], ["Ru", 2.753, 14.521, 13.513], ["Al", 3.248, 0.352, 13.571], ["Ru", 0.768, 1.03, 13.68], ["Al", 7.219, 1.737, 13.895], ["Ru", 4.73, 2.449, 13.929], ["Al", 2.253, 3.136, 13.994], ["Ru", -0.221, 3.824, 14.106], ["Al", 6.239, 4.521, 14.273], ["Ru", 3.748, 5.236, 14.319], ["Al", 1.278, 5.892, 14.399], ["Ru", -1.204, 6.607, 14.502], ["Al", 5.254, 7.31, 14.638], ["Ru", 2.764, 8.007, 14.66], ["Al", 0.261, 8.717, 14.798], ["Ru", 6.727, 9.405, 14.89], ["Al", 4.242, 10.107, 14.98], ["Ru", 1.758, 10.79, 15.025], ["Al", -0.731, 11.492, 15.162], ["Ru", 5.743, 12.18, 15.268], ["Al", 3.269, 12.837, 15.351], ["Ru", 0.771, 13.559, 15.415], ["Al", -1.713, 14.271, 15.576], ["Ru", 7.737, 0.032, 15.688], ["Al", 5.246, 0.743, 15.784]], "upper_crystal": {"fills_the_heights_above_A": 15.834, "vectors_A": [[-8.9491, 0.0, 0.0], [2.983, -14.9152, 0.0], [3.9774, 1.3921, 0.1989]], "atoms_A": [["Ru", 7.732, 0.047, 15.684], ["Al", 5.247, 0.743, 15.784]]}}, "run_times": ["search for the boundary's low forms, on the learned potentials NEP89, PET-MAD-XS and PET-MAD, 5 runs: 7,572 to 7,680 s each on 32 vCPUs (AMD EPYC).", "anneals by molecular dynamics, and relaxations with a learned potential, and not DFT, 2 runs (310 to 314 atoms): 349 to 417 s each on one shared H100.", "r²SCAN relaxation of a form of the boundary, in our DFT code, 10 runs (310 to 314 atoms): 14 to 26 s each on one H100.", "r²SCAN relaxation of the guest in the perfect crystal, in our DFT code (144 atoms): 9 s on one H200.", "r²SCAN single point of the perfect supercell, in our DFT code, 2 runs (144 atoms): 6 to 78 s each on one H200.", "r²SCAN single point of the guest in the perfect crystal, in our DFT code (144 atoms): 51 s on one H200.", "PBEsol relaxation of the bulk, in our DFT code (2 atoms): 6 s on 16 vCPUs (AMD EPYC).", "PBEsol single point of the guest in the perfect crystal, in our DFT code (144 atoms): 29 s on one H200.", "PBEsol single point of the perfect supercell, in our DFT code (144 atoms): 38 s on one H200.", "RPBE relaxation of the bulk, in our DFT code (2 atoms): 6 s on 16 vCPUs (AMD EPYC).", "RPBE single point of the guest in the perfect crystal, in our DFT code (144 atoms): 31 s on one H200.", "RPBE single point of the perfect supercell, in our DFT code (144 atoms): 51 s on one H200.", "r²SCAN single point of the bicrystal with its guests, in our DFT code (310 atoms): 124 s on one H100.", "r²SCAN single points of the grains' perfect crystals, in our DFT code (2 atoms): 13 s on one H200.", "PBEsol single point of the bicrystal with its guests, in our DFT code (310 atoms): 61 s on one H100.", "PBEsol single points of the grains' perfect crystals, in our DFT code (2 atoms): 15 s on one H200.", "RPBE single point of the bicrystal with its guests, in our DFT code (310 atoms): 74 s on one H100.", "RPBE single points of the grains' perfect crystals, in our DFT code (2 atoms): 13 s on one H200.", "r²SCAN single point of the bicrystal, in our DFT code (310 atoms): 203 s on one H100.", "PBEsol single point of the bicrystal, in our DFT code (310 atoms): 52 s on one H200.", "RPBE single point of the bicrystal, in our DFT code (310 atoms): 77 s on one H200.", "r²SCAN transmission in our DFT code, 2 runs (458 atoms): 377 to 419 s each on one H100.", "PBEsol transmission in our DFT code, 2 runs (458 atoms): 286 to 316 s each on one H100.", "LAK transmission in our DFT code (458 atoms): 972 s on one H100.", "LAK transmission in our DFT code (458 atoms): 441 s on one H200."]}